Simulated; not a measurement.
{"formula": "Hf4ZnP", "space_group": "I422", "property": "relaxed structure and formation energy", "method": {"name": "r²SCAN", "program": "dft", "known_error": "On alloys and other crystals with few anions or none in our tests, it missed measured formation enthalpies by 0.05 eV per atom and volumes by 1.5% on average. Its competing phases and elements may have used any of our builds. Put on one zero, their energies agreed within 0.13 meV per atom in nine of ten, but about one magnetic run in fifty ended in another state."}, "notes": ["A learned potential took the relaxation's first steps, and DFT finished it. No distortion of lower symmetry was looked for, except any that an order of spins or orbitals brings, so the crystal may be unstable against one.", "The values with spin–orbit coupling rest on a further run, with no atom moved. All the others leave it out.", "The hull is built from a list of measured and predicted phases of these elements, in the same method. Most of those were relaxed by a learned potential and then loosely by DFT, which in a few left the potential's cell as it was.", "In our tests the cohesive energies of 22 transition metals missed by 0.4 eV per atom on average, and a compound carries its elements' errors in proportion.", "The states at the Fermi level are averaged over about 0.1 eV.", "The formation energy is relative to hcp Hf, hcp Zn and black P (measured enthalpies usually start from red P or else from white P, which lies higher).", "Our list of phases has no other structure of this formula, so none was compared."], "values": {"formation_energy_eV_per_atom": -0.668, "energy_above_hull_meV_per_atom": 0, "cohesive_energy_eV_per_atom": 5.72, "band_gap_eV": 0.0, "states_at_fermi_level_per_eV_per_atom": 0.78, "unenhanced_sommerfeld_coefficient_mJ_per_K2_per_mol_of_atoms": 1.84, "density_g_per_cm3": 12.15, "volume_Å3_per_atom": 18.46, "magnetic_order": "none", "formation_energy_with_spin_orbit_eV_per_atom": -0.669, "band_gap_with_spin_orbit_eV": 0.0, "states_at_fermi_level_with_spin_orbit_per_eV_per_atom": 0.78, "dimensions_of_bonding": 3, "is_polar": false, "nearest_neighbours_Å": {"Zn–P": 2.63, "Hf–Zn": 2.78}, "neighbours": {"Hf": "2 Zn at 2.78 Å, 2 P at 2.78 Å and 11 Hf at 2.87 to 3.47 Å", "Zn": "2 P at 2.63 Å and 8 Hf at 2.78 Å", "P": "2 Zn at 2.63 Å and 8 Hf at 2.78 Å"}, "lowest_mixture_of_other_formulas": [{"formula": "Hf3P", "space_group": "P4_2/n", "share_of_atoms": 0.667, "formation_energy_eV_per_atom": -0.86, "structure_is_from": "the Materials Project"}, {"formula": "Hf6Zn7", "space_group": "R-3m", "share_of_atoms": 0.271, "formation_energy_eV_per_atom": -0.256, "structure_is_from": "OQMD"}, {"formula": "Hf2Zn", "space_group": "I4/mmm", "share_of_atoms": 0.062, "formation_energy_eV_per_atom": -0.202, "structure_is_from": "the Materials Project"}], "energy_above_that_mixture_meV_per_atom": -13}, "structure": {"cell": {"a": 6.495, "c": 5.252}, "sites": [["Hf", "8j", 0.156, 0.656, 0.25], ["Zn", "2a", 0, 0, 0], ["P", "2b", 0, 0, 0.5]], "relaxed_in": "r²SCAN", "before_relaxation": {"source": "a calculated one, made by putting other elements into a structure from the Materials Project or the Crystallography Open Database and relaxing it with the learned potential PET-OMat", "space_group": "I422", "cell": {"a": 6.542, "c": 5.248}, "sites": [["Hf", "8j", 0.1559, 0.6559, 0.25], ["Zn", "2a", 0, 0, 0], ["P", "2b", 0, 0, 0.5]]}}, "notes_on_the_results": {"notes": ["The relaxed crystal is itself among the listed phases, one from our own calculations.", "No lower state came from starting with parallel or opposed spins."]}, "run_times": {"relaxation_and_ground_state": ["r²SCAN single point, 12 runs: from 6 s (6 atoms, 7×7×7 k-mesh, light settings) to 37 s (6 atoms, 7×7×7 k-mesh, spin-polarised, light settings) on 4 vCPUs (AMD EPYC), summing to 3.9 min.", "r²SCAN relaxation (6 atoms, 7×7×7 k-mesh, 5 steps): 16 s on 4 vCPUs (AMD EPYC).", "r²SCAN relaxation (6 atoms, 768 k-points, 4 steps): 13 s on 16 vCPUs (AMD EPYC).", "r²SCAN single point with band energies (6 atoms, 360 k-points, bands at 216 k-points): 28 s on 4 vCPUs (AMD EPYC).", "r²SCAN single point with density of states (6 atoms, 6×6×6 k-mesh, 12×12×12 k-mesh for the density of states): 18 s on 4 vCPUs (AMD EPYC).", "r²SCAN+SOC single point with density of states (6 atoms, 6×6×6 k-mesh, 12×12×12 k-mesh for the density of states): 21 s on 16 vCPUs (AMD EPYC).", "Together these used 29 vCPU-minutes."]}}